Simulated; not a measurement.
{"formula": "TaNiIrPt", "space_group": "I-4m2", "property": "orbital make-up of the electronic states", "method": {"name": "r²SCAN, with Löwdin's projections of the states", "program": "our DFT code", "known_error": "In our tests on 61 crystals, our DFT code and VASP agreed within 0.05 eV on a centre and 1 point on a share nine times in ten, but another choice of orbitals often changes a share by 10 to 60% of itself, and typically moves a centre by 0.1 eV, or by 0.3 for an early metal's d and 0.7 for a metal's p."}, "notes": ["Our DFT code projects the states on free atoms' orbitals, made orthogonal by Löwdin's method, and our own script averages over energy, so counts and shares are approximate.", "A shell's centre is the mean energy of the middle 80% of its filled states, over all its element's atoms, and its marks are the means around their 10% and 90% points. Its count includes its share of the bonds, so a formally empty shell has one too.", "Energies are from the Fermi level, and states are counted down to −12 eV, or −17 for Ta 5d. A shell may have gaps between its marks, so its centre is a mean and needn't be a level. Weight in a distant band can pull a mark far out, and the centre too.", "Densities of states are of both spins, and are converged to about 5%, except beside narrow peaks and in dips. Those at the Fermi level are averaged over about 0.1 eV, so beside a steep edge they take in its tail.", "The rest of the states lies in shells that aren't named, such as most elements' outer s, or in no orbital, as between the atoms. Most metals' empty p shells aren't projected on, so their neighbours' counts and shares take in part of that weight.", "These states are calculated without spin–orbit coupling, which would split Ir 5d, Pt 5d and Ta 5d."], "values": {"filled_shells": {"Ta 5d": {"electrons_per_atom": 3.9, "centre_eV": -3.47, "lower_mark_eV": -6.2, "upper_mark_eV": -0.9}, "Ni 3d": {"electrons_per_atom": 8.8, "centre_eV": -1.64, "lower_mark_eV": -3.7, "upper_mark_eV": -0.4}, "Ir 5d": {"electrons_per_atom": 8.0, "centre_eV": -3.22, "lower_mark_eV": -5.8, "upper_mark_eV": -0.9}, "Pt 5d": {"electrons_per_atom": 8.8, "centre_eV": -4.25, "lower_mark_eV": -6.1, "upper_mark_eV": -1.5}}, "states_at_the_fermi_level_per_eV_per_atom": 0.64, "mean_states_per_eV_per_atom_in_ranges_from_the_fermi_level": {"−1.5 to 0 eV": 1.3, "−0.3 to 0 eV": 0.83, "0 to 0.3 eV": 0.57, "0 to 1.5 eV": 0.41}, "shares_at_the_fermi_level_percent": {"Ni 3d": 37, "Ir 5d": 21, "Ta 5d": 18, "Pt 5d": 11, "the rest": 13}, "states_at_the_fermi_level_per_eV_per_atom_of_its_element": {"Ta 5d": 0.46, "Ni 3d": 0.95, "Ir 5d": 0.54, "Pt 5d": 0.29}}, "structure": {"cell": {"a": 3.888, "c": 7.579}, "sites": [["Ta", "2a", 0, 0, 0], ["Ni", "2b", 0, 0, 0.5], ["Ir", "2c", 0, 0.5, 0.25], ["Pt", "2d", 0, 0.5, 0.75]], "relaxed_in": "r²SCAN", "starting_structure": "a calculated one from the Alexandria database"}, "ground_state": {"method": "r²SCAN", "program": "our DFT code", "energy_above_hull_meV_per_atom": 57, "magnetic_order": "none"}, "notes_on_the_results": {"notes": ["Within 1.5 eV of the Fermi level the density of states, per eV and atom and averaged over about 0.1 eV, is highest (1.95) at −1.45 eV. Within 1.5 eV of the Fermi level it is lowest (0.32) at +0.85 eV."]}, "run_times": {"this_property": ["Our DFT code, r²SCAN single point with density of states (4 atoms, 10×10×10 k-mesh, 19×19×19 k-mesh for the density of states): 50 s on 4 vCPUs (AMD EPYC)."]}}